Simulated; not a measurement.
{"formula": "KCuHfSe2S", "space_group": "Cmcm", "property": "electric field gradients and quadrupole couplings", "method": {"name": "r²SCAN", "program": "dft", "known_error": "In our tests on 74 crystals, 83 quadrupole couplings of various elements lay typically 10% from the measured ones, and within 25% four times in five, though small ones can be far off."}, "notes": ["The gradients are for atoms at rest. Vzz is the tensor's principal value of largest size. A coupling is the size of eQVzz/h, for the isotope's tabulated quadrupole moment Q (Stone, IAEA, INDC(NDS)-0833, 2021).", "Spin–orbit coupling is left out, which can move the gradients at and beside Hf. In our tests it moved some heavy elements' by next to nothing, and Bi's in Bi₂Se₃ by over half.", "The remaining notes are on the crystal's structure and ground state.", "r²SCAN puts Cu's and Ag's filled d levels too high, so such a compound's gap is typically 0.6 to 1.1 eV too narrow, and can close."], "caution": "Some of these results are doubtful; see the notes after them.", "values": {"sites": {"K": {"Vzz_1e21_V_per_m2": 1.13, "asymmetry": 0.31, "isotope": "39K", "quadrupole_coupling_size_MHz": 1.65, "highest_NQR_line_MHz": 0.837}, "Cu": {"Vzz_1e21_V_per_m2": 1.85, "asymmetry": 0.53, "Vzz_axis": "along c", "isotope": "63Cu", "quadrupole_coupling_size_MHz": 9.84, "highest_NQR_line_MHz": 5.14}, "Hf": {"Vzz_1e21_V_per_m2": 4.34, "asymmetry": 0.93, "isotope": "177Hf", "quadrupole_coupling_size_MHz": 353, "highest_NQR_line_MHz": 68.7}, "Se": {"Vzz_1e21_V_per_m2": 5.61, "asymmetry": 0.54}, "S": {"Vzz_1e21_V_per_m2": -2.11, "asymmetry": 0.81, "isotope": "33S", "quadrupole_coupling_size_MHz": 3.55, "highest_NQR_line_MHz": 1.96}}}, "structure": {"cell": {"a": 3.83, "b": 14.462, "c": 9.894}, "sites": [["K", "4c", 0, 0.2625, 0.25], ["Cu", "4c", 0, 0.5337, 0.25], ["Hf", "4a", 0, 0, 0], ["Se", "8f", 0, 0.3735, 0.5486], ["S", "4c", 0, 0.9434, 0.25]], "relaxed_in": "r²SCAN", "starting_structure": "a calculated one from the Open Quantum Materials Database"}, "ground_state": {"method": "r²SCAN", "program": "dft", "energy_above_hull_meV_per_atom": 0, "magnetic_order": "none"}, "notes_on_the_results": {"notes": ["By Löwdin's projections, Cu's d orbitals hold 9.75 electrons, and dxy + dx²−y² − (dxz + dyz)/2 − dz² is +0.05, with z along the axis of Vzz. These counts move charge from anions to cations, so they compare only between sites with like neighbours, and to about 0.03 electron. A positive imbalance makes Vzz more positive, but uneven p orbitals, which aren't counted, often outweigh it.", "Where the asymmetry is near 1, Vzz's sign and axis say little."]}, "run_times": {"this_property": ["r²SCAN single point with electric field gradients (12 atoms, 144 k-points): 56 s on 4 vCPUs (Intel Xeon).", "r²SCAN single point (12 atoms, 144 k-points): 55 s on 4 vCPUs (Intel Xeon).", "Together these used 7.4 vCPU-minutes."]}}